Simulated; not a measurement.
{"material": "amorphous Ge₄₈Se₃₈Te₁₄", "nominal_atomic_percent": {"Ge": 48.0, "Se": 38.0, "Te": 14.0}, "how_its_cells_were_made": "A learned potential (a NEP) cooled 6 melts of about 100 atoms (starting temperature 1200 K) at 0.7 K/ps, under 0.3 GPa, and another, PET-MAD, annealed them. VASP, in r²SCAN+rVV10 without spin, then relaxed each glass's atoms and volume at 0 K. The melts were cooled under a load, which was chosen to bring six trial glasses near their measured densities. So fast a quench leaves more disorder than a real glass has, and the composition may really crystallise or unmix.", "cell": "Number 4 of 6. One cell's values scatter about the glass's.", "atoms_in_the_cell": {"Ge": 48, "Se": 38, "Te": 14}, "structure": {"method": "A learned potential's quench, last relaxed in r²SCAN+rVV10 by our DFT code.", "cubic_cell_side_angstrom": 14.072, "positions_angstrom": {"Ge": [[5.68, 1.18, 2.44], [11.51, 12.93, 2.96], [5.62, 0.21, 5.77], [3.24, 11.45, 3.79], [2.8, 13.09, 10.48], [2.34, 13.37, 13.05], [12.76, 9.73, 7.17], [0.6, 5.24, 11.17], [13.4, 3.59, 1.84], [10.59, 5.51, 13.38], [1.01, 6.48, 13.42], [3.57, 2.92, 5.73], [3.54, 2.72, 0.86], [9.84, 12.94, 10.41], [12.42, 3.74, 13.68], [5.97, 1.09, 12.83], [2.01, 8.76, 6.39], [0.4, 2.9, 4.98], [0.52, 0.49, 7.44], [0.74, 5.52, 2.41], [8.79, 9.78, 11.34], [8.82, 7.57, 10.17], [5.3, 8.3, 10.71], [2.05, 1.81, 12.99], [11.35, 0.24, 5.23], [11.51, 3.94, 3.42], [5.97, 0.87, 10.26], [3.17, 7.09, 4.82], [3.38, 6.85, 10.01], [8.5, 5.08, 10.16], [11.32, 6.9, 5.31], [11.6, 12.98, 8.66], [5.54, 9.1, 3.11], [8.16, 3.02, 5.25], [8.52, 7.05, 4.09], [12.37, 0.24, 0.99], [7.78, 11.72, 4.24], [5.71, 8.59, 13.86], [8.1, 3.43, 1.35], [13.87, 10.68, 13.97], [10.24, 12.48, 12.9], [10.48, 2.37, 10.89], [12.11, 5.92, 9.31], [10.41, 9.5, 2.18], [1.61, 12.23, 8.23], [4.67, 10.79, 5.91], [4.87, 10.65, 12.01], [6.02, 5.88, 7.52]], "Se": [[6.25, 12.3, 6.9], [7.42, 0.21, 4.17], [5.14, 12.46, 10.16], [6.34, 4.45, 9.57], [9.68, 2.45, 3.22], [3.05, 4.98, 11.43], [1.43, 2.77, 7.31], [11.37, 6.85, 11.53], [0.22, 7.74, 7.61], [14.06, 2.84, 12.08], [7.22, 10.63, 12.96], [13.92, 0.27, 5.11], [12.24, 3.74, 5.66], [10.72, 6.18, 2.89], [9.97, 9.05, 4.67], [5.85, 11.38, 2.55], [6.05, 8.81, 5.4], [5.39, 3.36, 13.48], [6.76, 8.1, 8.74], [10.94, 1.91, 0.02], [3.16, 8.93, 2.9], [6.84, 7.67, 1.77], [8.88, 3.91, 12.22], [4.59, 13.48, 13.92], [10.91, 12.22, 6.51], [8.7, 0.89, 9.76], [10.84, 10.12, 12.42], [3.51, 5.99, 7.8], [6.44, 6.87, 12.33], [0.8, 6.16, 4.65], [13.58, 7.14, 1.16], [12.61, 1.06, 8.66], [5.51, 2.12, 7.14], [8.52, 11.2, 9.44], [0.26, 1.38, 1.8], [10.32, 4.06, 8.94], [1.71, 11.99, 0.81], [9.43, 11.9, 2.17]], "Te": [[10.61, 8.06, 8.28], [7.82, 0.76, 0.62], [1.19, 8.34, 10.34], [3.06, 1.64, 10.47], [12.93, 13.1, 12.81], [6.23, 3.79, 3.4], [2.94, 5.44, 0.99], [0.93, 11.08, 5.6], [12.9, 10.67, 2.59], [2.26, 8.72, 12.94], [9.02, 5.5, 6.22], [13.49, 11.23, 9.42], [3.57, 9.97, 8.17], [3.35, 0.37, 4.56]]}}, "density": {"method": "The volume that VASP's r²SCAN+rVV10 gave after the learned potential's quench.", "known_error": "It was about 4% under the measured density in 32 chalcogenide glasses and films.", "g_per_cm3": 4.93}, "thermal_conductivity": {"method": "Calculated by the harmonic theory of Allen and Feldman, in r²SCAN+rVV10 without spin, by our plane-wave PAW DFT code. That relaxed the cell's atoms again at its volume, to 0.003 eV/Å, and found its force constants by perturbation theory, at 300 eV and Γ. They were interpolated to 4×4×4 wavevectors. The long-ranged forces of the Born charges are left out in this cell, where the filled and empty levels at that k-point, which may be a defect's, lie within 0.5 eV, and the levels there are smeared by 0.05 eV. A mode's diffusivity sums its couplings to the others by the heat flux, and we gave that sum's delta function a Gaussian's standard deviation of 0.39 meV, which is four spacings of the lower half of the modes. The modes have Bose–Einstein statistics, and the structure is frozen at every temperature. Anharmonicity, the long free paths of sound waves, any electrons' heat and a film's interfaces are left out.", "known_error": "It usually reads low, and it failed its check on changes. For about 35 chalcogenide glasses and films at room temperature, it gave a median of about 0.75 of the measured value, and 0.6 to 1.15 for eight in ten. Most bulk selenides read about 0.7, as did Ge₂Sb₂Te₅, the best-measured film, while one laboratory's films and two Te-rich glasses mostly read high. It followed the changes among bulk Ge–Ga–Se glasses, but among like tellurides it did worse than assuming none. Other temperatures are unchecked, and many such glasses soften or crystallise below 600 K.", "at_300_k_w_per_m_k": 0.171, "along_x_y_and_z_at_300_k_w_per_m_k": [0.18, 0.169, 0.164], "by_temperature_w_per_m_k": {"100 K": 0.155, "150 K": 0.164, "200 K": 0.168, "250 K": 0.17, "300 K": 0.171, "400 K": 0.172, "500 K": 0.173, "600 K": 0.173}}, "run_times": ["r²SCAN+rVV10 relaxation, perturbation theory and Allen–Feldman sums in our DFT code (100 atoms): 1,022 s on 16 vCPUs (AMD EPYC)."]}